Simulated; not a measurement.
{"formula": "MnGa2O4", "space_group": "I-4", "property": "band gap and magnetic moments under pressure", "method": {"name": "r²SCAN+U (U = 1.7 eV on Mn), from cells of slightly less and more volume with the shape and atoms relaxed, at 0 K", "program": "dft", "known_error": "In our tests of r²SCAN on nine mostly stiff crystals without moments, the gap's dE/d ln V was on average 1.0 eV from the measured one and its dE/dP 7 meV per GPa, though a soft crystal's error per GPa can be many times that, and those tests say nothing of a magnet's slopes."}, "notes": ["The remaining notes are on the crystal's structure and ground state.", "In our tests on oxides of divalent Mn or Ni, the gap in r²SCAN with a U was mostly too narrow, by up to 1.8 eV.", "r²SCAN+U can choose the wrong magnetic order, or give one to a crystal that really has none."], "caution": "Some of these results are doubtful; see the notes after them.", "structure": {"cell": {"a": 4.754, "c": 8.41}, "sites": [["Mn", "2a", 0, 0, 0], ["Ga", "2b", 0, 0, 0.5], ["Ga", "2c", 0, 0.5, 0.25], ["O", "8g", 0.1971, 0.2638, 0.3826]], "relaxed_in": "r²SCAN+U (U = 1.7 eV on Mn)", "starting_structure": "a calculated one from the Open Quantum Materials Database"}, "values": {"gap_slope_with_pressure_meV_per_GPa": 0.1, "gap_slope_with_log_volume_eV": -0.01, "least_direct_gap_slope_with_log_volume_eV": -0.01, "log_moment_slope_with_log_volume": 0.02, "hydrostatic_bulk_modulus_GPa": 92.8}, "ground_state": {"method": "r²SCAN+U", "program": "dft", "energy_above_hull_meV_per_atom": 113, "band_gap_eV": 1.98, "magnetic_order": "antiferromagnetic"}, "notes_on_the_results": {"notes": ["With 2% less and more volume (steps of 0.02 in ln V), and the shape and atoms relaxed, in the same magnetic order, the pressure changes by +1.89 and −1.82 GPa, which is a bulk modulus of 92.8 GPa. Each 1% of volume changes a by 0.25% and c by 0.50%.", "The r²SCAN+U gap changes by +1 meV when squeezed and by 0 meV when stretched, so dE/d ln V is −0.01 eV and dE/dP is 0.1 meV per GPa.", "The gap stays direct, so the least direct gap has nearly the same slope.", "The integral of the spin density's size, which is 0.71 μB per atom, changes by −0.05% when squeezed and by +0.05% when stretched, so d ln m/d ln V is 0.02.", "A slope of under 1 eV in the volume is within the method's error, so even its sign is unsure.", "The remaining notes are on the crystal's structure and ground state.", "The crystal lies 113 meV per atom above another structure of this formula, one built by analogy with a form of CoGa₂O₄, in space group Fd-3m."]}, "run_times": {"this_property": ["r²SCAN+U relaxation in a fixed cell, 11 runs (14 atoms, 224 k-points, spin-polarised): from 33 s (4 steps) to 1.7 min (3 steps) on 16 vCPUs, summing to 13 min.", "r²SCAN+U single point with band energies, 3 runs (14 atoms, 224 k-points, bands at 88 k-points, spin-polarised): 46 to 77 s each on 16 vCPUs (Intel Xeon), summing to 3.3 min.", "Together these used 4.3 vCPU-hours."]}}